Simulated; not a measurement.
{"formula": "Rb3U2O7", "space_group": "Cmcm", "property": "refractive index and optical absorption", "method": {"name": "r²SCAN+U by independent particles, moved to HSE06's gap, without excitons, local fields, phonons or spin–orbit coupling", "program": "dft", "known_error": "We have no test on magnets, and in our tests on 54 other crystals with direct gaps over 1.2 eV, it missed the refractive index measured below the gap by 3% on average."}, "notes": ["In a magnet one shift for all transitions is crude, and those within an ion's own shell, which colour many such crystals, are missing. With uranium, spin–orbit coupling could lower the edge by anything from almost nothing to about 1.2 eV, and no value from this spectrum is corrected for that. If p, d or f levels of uranium form a band edge, spin–orbit coupling mixes them, which can brighten a weak or forbidden transition, though not one that parity forbids, and can shrink the spread between polarisations. r²SCAN+U misplaces the f levels of uranium, so the transitions from or to them are unreliable.", "Spin–orbit coupling, which is left out, splits a partly filled f shell, and may change the gap and this spectrum markedly.", "The onsets share the error of HSE06's gap. We have no test on such magnets, and in our tests on four magnetic dioxides of actinides HSE06 missed the measured gap by 0.3 eV on average.", "Coordinates of k are in the reciprocal axes of the conventional cell.", "The remaining notes are on the crystal's structure and ground state.", "The ground state's moments on uranium are the spins alone, without the orbital moments that spin–orbit coupling brings. The real moments on uranium, and their order, may be quite different, or they may vanish.", "In our tests on UO₂, CeO₂ and CeF₃, the gap in r²SCAN+U was about 1 to 3 eV too narrow (against the measured gaps in Chen and Kaltsoyannis, J. Phys. Chem. C 126, 11426, 2022; Lukens et al., Chemical Science, 2023; and Itoh et al., Journal of Luminescence, 2009).", "With spin–orbit coupling a gap in r²SCAN+U is usually too narrow, so it needn't be nearer the real one than the gap without.", "r²SCAN+U can choose the wrong magnetic order, or give one to a crystal that really has none.", "With a U, an order of the f orbitals can distort a crystal far more than it really does."], "structure": {"cell": {"a": 6.144, "b": 22.724, "c": 6.144}, "sites": [["Rb", "4c", 0, 0.0583, 0.25], ["Rb", "4c", 0, 0.25, 0.25], ["Rb", "4c", 0, 0.4414, 0.25], ["U", "4c", 0, 0.6554, 0.25], ["U", "4c", 0, 0.8458, 0.25], ["O", "4c", 0, 0.5698, 0.25], ["O", "4c", 0, 0.7472, 0.25], ["O", "4c", 0, 0.9323, 0.25], ["O", "16h", 0.2458, 0.344, 0.5039]], "relaxed_in": "r²SCAN+U (U = 1 eV on uranium)", "starting_structure": "a calculated one from the Alexandria database"}, "values": {"refractive_index_at_long_wavelengths": 1.94, "electronic_permittivity": 3.75, "refractive_index_at_589_nm": 1.99, "refractive_index_at_589_nm_by_polarisation": {"along a": 1.98, "along b": 2.0, "along c": 1.98}, "birefringence_at_long_wavelengths": 0.026, "birefringence_at_589_nm": 0.019, "abbe_number": 25, "onset_of_direct_absorption_at_1_per_μm_eV": 4.31, "onset_above_band_gap_eV": 1.46, "onset_of_direct_absorption_at_10_per_μm_eV": 4.62, "direct_absorption_at_589_nm_per_μm": 0, "efficiency_of_an_ideal_solar_cell_0.5_μm_thick_by_direct_absorption_percent": 0.3}, "ground_state": {"method": "r²SCAN+U", "program": "dft", "energy_above_hull_meV_per_atom": 27, "magnetic_order": "ferromagnetic"}, "notes_on_the_results": {"notes": ["Every transition is moved up by 1.42 eV, which makes the least direct gap 2.88 eV, as in HSE06. The band gap in HSE06 is 2.85 eV, and without a phonon or the flip of a spin nothing is absorbed between the two.", "The transition across r²SCAN+U's least direct gap, at the zone-boundary point k = (0, 1, 0), is forbidden or nearly so: its Kane energy 2|p|²/m is under 0.01 eV. The first transition at that point whose mean Kane energy is 1 eV or more lies 1.74 eV higher.", "Direct absorption that is under 1 per μm, but can still matter in a thick piece, begins at the least direct gap of 2.88 eV.", "Some polarisation reaches 1 per μm at 4.27 eV, and at 4.67 eV all of them do, a spread of 0.41 eV. By axis, it is first reached at 4.27 eV along a, 4.67 eV along b and 4.27 eV along c.", "Up to 10 eV, the mean ε₂, smoothed by 0.1 eV, has 5 peaks, of which the lowest in energy and the most prominent are 2.9 at 4.8 eV, 2.8 at 5.5 eV, 4.3 at 7.1 eV and 3.8 at 8.2 eV.", "Sunlight (AM1.5G) offers 2.7 mA/cm² above the band gap of 2.85 eV, of which a film 500 nm thick on a mirror, with no reflection at its front, absorbs 0.1. With only the radiative loss of a perfect absorber with that gap, a film's efficiency would be 0.3%.", "The remaining notes are on the crystal's structure and ground state.", "The crystal's relaxation began in space group I4/mmm with 12 atoms in the primitive cell, and didn't keep that symmetry."]}, "run_times": {"this_property": ["HSE06 single point with band energies, 2 runs (24 atoms, 20 k-points, bands at 5 k-points, spin-polarised): 4.0 to 16 min each on 16 vCPUs.", "PBEsol+U single point, 2 runs (24 atoms, 9 k-points, spin-polarised): 44 to 50 s each on 4 vCPUs (Intel Xeon).", "PBEsol+U search for the lowest filling of the orbitals (24 atoms, 9 k-points, spin-polarised, light settings): 7.8 min on 4 vCPUs (Intel Xeon).", "r²SCAN+U single point with independent-particle optics, 2 runs (24 atoms, 100 k-points, spin-polarised): 33 s (1 k-point for the optics, 81 empty bands) and 16 min (133 empty bands, k·p interpolation between the k-points) on 16 vCPUs (AMD EPYC).", "Together these used 10 vCPU-hours."]}}